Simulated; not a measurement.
{"formula": "NbHSe2", "space_group": "R3m", "property": "one free layer's structure and bands, and the energy to peel it off the crystal", "method": {"name": "r²SCAN+rVV10, with HSE06 for the gap that is marked so", "program": "dft", "known_error": "In our tests its exfoliation energies lay within the wide scatter of measurements for three crystals and 35% under the one measurement for a fourth, the gaps of 11 monolayers were on average a fifth narrower than tunnelling spectra give on a substrate (which itself narrows them), and the ionisation energies of three dichalcogenides were within 0.15 eV of the usual values on a substrate, so that with the narrow gaps their affinities came out 0.4 to 0.6 eV too large, while wide-gap BN's ionisation energy was 1.5 eV too small. Those tests were all without HSE06."}, "notes": ["The layer's values leave out spin–orbit coupling.", "The shortest contact between the crystal's layers is Se–Se.", "The layer was relaxed with about 14 Å of vacuum between its images, keeping its symmetry, and wasn't tested for distortions or unstable vibrations. Its cell is converged to about 0.3% by its stress, with any steps made between relaxations in fixed cells.", "The space group and the ground state are the bulk crystal's, as are the sizes of the errors in the later notes, though their warnings about the method hold for the layer too.", "The remaining notes are on the crystal's structure and ground state.", "The gap in r²SCAN+rVV10 is typically 20 to 30% too narrow, by our tests."], "caution": "Some of these results are doubtful; see the notes after them.", "structure": {"free_layer": {"layer_group_in_its_standard_setting": "p-6m2", "cell": {"a": 3.424, "b": 3.424, "gamma": 120.0}, "columns": ["element", "x", "y", "height_Å"], "atoms": [["Nb", 0.0, 0.0, 0.0], ["H", 0.3333, 0.6667, 0.0], ["Se", 0.6667, 0.3333, -1.752], ["Se", 0.6667, 0.3333, 1.752]], "relaxed_in": "r²SCAN+rVV10"}, "bulk_crystal": {"cell": {"a": 3.424, "c": 20.055}, "sites": [["Nb", "3a", 0, 0, 0], ["H", "3a", 0, 0, 0.3331], ["Se", "3a", 0, 0, 0.5792], ["Se", "3a", 0, 0, 0.754]], "relaxed_in": "r²SCAN+rVV10", "starting_structure": "a calculated one from the Alexandria database"}}, "values": {"exfoliation_energy_meV_per_Å2": 21.7, "exfoliation_energy_meV_per_atom": 55, "layer_band_gap_eV": 2.47, "layer_gap_is_direct": false, "layer_least_direct_gap_eV": 2.84, "layer_valence_top_at": "a point 0.2 of the way from Γ to K", "layer_conduction_bottom_at": "a point 0.5 of the way from Γ to K", "layer_band_gap_hse06_eV": 2.93, "layer_ionisation_energy_eV": 6.47, "layer_electron_affinity_eV": 4.0, "layer_magnetic_order": "none", "layer_thickness_between_outermost_nuclei_Å": 3.5, "layer_strain_when_freed_percent": 0.0, "layer_spacing_in_the_crystal_Å": 6.68, "shortest_contact_between_layers_Å": 3.74}, "ground_state": {"method": "r²SCAN+rVV10", "program": "dft", "energy_above_hull_meV_per_atom": 0, "magnetic_order": "none"}, "notes_on_the_results": {"notes": ["Where the edges lie is less sure than the gap, since other valleys may come close.", "In HSE06, by the DFT code, at the same positions and without spin–orbit coupling, the layer's gap is 2.93 eV, indirect by 0.34 eV. The crystal's gap in HSE06 is 1.96 eV."]}, "run_times": {"this_property": ["r²SCAN+rVV10 single point, 4 runs (4 atoms): from 5 s (49 k-points, cell with vacuum) to 11 s (196 k-points) on 4 vCPUs (Intel Xeon), summing to 28 s.", "r²SCAN+rVV10 relaxation in a fixed cell, 2 runs (4 atoms, 49 k-points, cell with vacuum): 7 s (3 steps) and 7 s (4 steps) on 4 vCPUs (Intel Xeon).", "r²SCAN+rVV10 single point with band energies, 4 runs (4 atoms, 49 k-points, cell with vacuum): from 7 s (bands at 20 k-points) to 10 s (bands at 44 k-points) on 4 vCPUs (Intel Xeon), summing to 34 s.", "HSE06 single point with band energies, 2 runs (4 atoms): 24 s (196 k-points, bands at 5 k-points) and 27 s (98 k-points, bands at 10 k-points, cell with vacuum) on 16 vCPUs (Intel Xeon).", "Together these used 19 vCPU-minutes."]}}